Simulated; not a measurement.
{"formula": "BaNiNpSe3", "space_group": "Cmcm", "property": "Bader charges", "method": {"name": "r²SCAN+rVV10, with Bader's analysis of the density", "program": "our DFT code", "known_error": "In our tests on over 100 crystals, our DFT code's and VASP's mean charges of an element differed by 0.01 e in the median, and by about 0.3 e at most, in perchlorates, where our DFT code's match a calculation with all the electrons."}, "notes": ["A Bader charge is not an oxidation state: in a salt it's usually smaller, and in an alloy it also counts how the atoms share the space.", "Our own script averages the atoms' charges, and gives any maximum of the density on a bond between two like atoms of a non-metal or metalloid to those atoms.", "Electrons between the atoms, as in an electride, count as an atom's unless the density has a maximum there.", "The values leave out spin–orbit coupling.", "The remaining notes are on the crystal's structure and ground state.", "A partly filled 5f shell has several states in r²SCAN, and a calculation can end in one that is up to 0.1 eV per atom above the lowest, with another gap and another ranking of the magnetic orders. In our tests, r²SCAN's volumes for metals with moments on uranium, plutonium or americium ran from 6% too small to 15% too large.", "The ground state's moments on neptunium are the spins alone, without the orbital moments that spin–orbit coupling brings. The real moments on neptunium, and their order, may be quite different, and in many such metals they vanish.", "DFT can miss strong correlation in the 5f bands of neptunium, so the real states at the Fermi level may be quite different.", "Without a U, r²SCAN+rVV10 can turn an insulating sulfide or selenide with moments into a metal, as r²SCAN did GaV₄S₈ in our tests, though most such metals had no gap in HSE06 either.", "r²SCAN+rVV10 can give a metal moments that are too large, or that the real one lacks, and can choose the wrong order."], "caution": "The crystal's structure or ground state is in some doubt; see the notes after the results.", "structure": {"cell": {"a": 4.125, "b": 13.838, "c": 10.701}, "sites": [["Ba", "4c", 0, 0.2589, 0.25], ["Ni", "4c", 0, 0.5339, 0.25], ["Np", "4a", 0, 0, 0], ["Se", "4c", 0, 0.9384, 0.25], ["Se", "8f", 0, 0.3627, 0.5678]], "relaxed_in": "r²SCAN+rVV10", "starting_structure": "a calculated one from the Alexandria database"}, "values": {"mean_charges_e": {"Ba": 1.42, "Ni": 0.22, "Np": 1.74, "Se": -1.13}, "mean_basin_volumes_Å3": {"Ba": 26.5, "Ni": 14.5, "Np": 20.6, "Se": 30.4}}, "ground_state": {"method": "r²SCAN+rVV10", "program": "our DFT code", "energy_above_hull_meV_per_atom": 9, "magnetic_order": "ferrimagnetic", "kind_of_order_is_decided_in_this_method": false}, "notes_on_the_results": {"notes": ["The remaining notes are on the crystal's structure and ground state.", "The magnetic order is undecided, since the lowest states are too close to rank with confidence."]}, "run_times": {"this_property": ["Our DFT code, r²SCAN+rVV10 single point with Bader charges (12 atoms, 288 k-points, spin-polarised): 10 min on 16 vCPUs (Intel Xeon)."]}}